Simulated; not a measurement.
{"material": "amorphous Si₅₁Al₃₄La₁₅ oxynitride with 39% N", "family": "silicate glasses and oxynitrides", "design": {"base": "Si", "second": "La", "second_percent": 15, "third": "Al", "third_percent": 34, "fourth": null, "fourth_percent": 0, "nitrogen": 39}, "nominal_atomic_percent": {"Al": 13.77, "La": 6.08, "N": 23.2, "O": 36.29, "Si": 20.66}, "method": "One cell of this glass, which learned potentials quenched from the melt and DFT then relaxed. One cell's values scatter about the glass's. Springs kept the hot anions from pairing. So fast a quench leaves more disorder than a real glass has, and the composition may really crystallise or unmix. VASP then calculated the cells in r²SCAN+rVV10 at one k-point, without spin. A cell counts as relaxed if no force is over 0.15 eV/Å. A learned potential proposes how the ions follow a strain or a field, and directions in which it slides are pinned. That can leave one cell's modulus a fifth too high. The moduli are Voigt's averages, an upper bound. Neighbours are counted within 1.32 times the cation's usual distance to its three nearest anions, and their means are over the cations. The mean bond length averages each kind of bond's median. The formation energy is from the elements' crystals and molecules, whose runs had their own cutoff and k-meshes, with no correction. The electrons' responses are plain r²SCAN's. The spectrum is of independent electrons on a finer mesh, with the empty bands raised by HSE06's shift. Tauc's line is fitted where α is 30,000 to 200,000 per cm, and no gap is given where it ends well below the cells' lowest transitions. The index is at 633 nm, from ε∞ in a finite field, with that spectrum's dispersion.", "check_against_measurements": {"summary": "Against measurements on dense films and bulk glasses of oxides and oxynitrides, this method's mean error, and its root-mean-square error in a change, were: density 1% low and 5% (45 cases); Young's modulus 18% low and 21% (29 cases); index 1% high and 3% (34 cases); dielectric constant κ 3% low and 37% (76 cases); Tauc gap 13% low and 23% (31 cases, and 1 with no value). Over amorphous materials of all sorts, they were 1% high and 2% for 50 bond lengths, and 1% high and 13% for 53 coordination numbers. No formation energy or thermal conductivity was compared.", "properties": {"density": {"bar": "met", "least_change_taken_as_resolved": "12%"}, "Young's modulus": {"bar": "missed, with an error in a change of 21% (23% among films), against a bar of 11% and 64% for predicting no change", "least_change_taken_as_resolved": "26%"}, "refractive index": {"bar": "missed, with an error in a change of 4.1% among films, against a bar of 3.5% and 19% for predicting no change", "least_change_taken_as_resolved": "7%"}, "dielectric constant κ": {"bar": "missed, with an error in a change of 37% (45% among films), against a bar of 15% and 90% for predicting no change", "least_change_taken_as_resolved": "45%"}, "Tauc gap": {"bar": "missed, with an error in a change of 23%, against a bar of 9% and 39% for predicting no change", "least_change_taken_as_resolved": "26%"}, "mean bond length": {"bar": "missed, with an error in a change of 2.7% among films, against a bar of 2% and 22% for predicting no change", "least_change_taken_as_resolved": "4%"}, "mean coordination number": {"bar": "missed, with an error in a change of 13% (15% among films), against a bar of 10% and 69% for predicting no change", "least_change_taken_as_resolved": "17%"}}}, "atoms_in_the_cell": {"Al": 13, "La": 6, "N": 23, "O": 36, "Si": 21}, "density_g_per_cm3": 3.71, "youngs_modulus_gpa": 140.396, "mean_coordination": 4.65, "mean_bond_length_angstrom": 1.951, "formation_energy_ev_per_atom": -2.389, "bulk_modulus_gpa": 110.348, "shear_modulus_gpa": 54.504, "failures": [], "structure_from_the_learned_potential": {"cubic_cell_side_angstrom": 10.621, "positions_angstrom": {"Al": [[0.608, 2.422, 1.523], [6.029, 5.858, 7.476], [4.157, 2.821, 7.642], [4.62, 5.855, 0.232], [0.179, 6.559, 0.007], [6.375, 3.735, 1.226], [3.668, 3.365, 2.138], [4.617, 0.981, 10.545], [6.298, 1.153, 1.994], [2.698, 5.529, 8.586], [1.197, 1.262, 7.027], [7.149, 8.902, 6.874], [4.765, 8.005, 8.938]], "La": [[5.888, 6.268, 3.246], [1.119, 10.082, 9.833], [1.346, 9.021, 4.652], [8.447, 1.505, 10.184], [10.416, 5.598, 3.528], [10.147, 6.249, 7.479]], "N": [[5.186, 2.248, 5.747], [6.388, 5.599, 0.762], [4.197, 10.452, 6.366], [9.313, 1.021, 3.669], [4.648, 1.485, 8.785], [10.188, 1.825, 6.369], [4.295, 6.268, 9.082], [10.574, 3.922, 8.209], [6.562, 8.637, 2.356], [1.408, 10.079, 7.045], [9.84, 8.993, 3.052], [3.796, 9.494, 8.639], [3.766, 6.789, 1.73], [6.282, 0.095, 0.487], [5.724, 7.696, 7.17], [7.422, 8.058, 10.255], [7.603, 2.415, 1.802], [7.441, 5.571, 8.732], [7.641, 3.0, 4.447], [7.487, 8.833, 5.007], [10.324, 0.828, 1.077], [9.356, 4.558, 5.913], [3.04, 8.03, 6.3]], "O": [[8.066, 2.96, 7.862], [0.842, 3.36, 0.085], [3.38, 4.559, 0.689], [1.744, 6.666, 4.428], [1.231, 0.027, 2.97], [4.29, 6.234, 5.302], [6.474, 10.146, 7.945], [1.225, 6.053, 9.33], [2.295, 2.136, 2.146], [10.193, 7.991, 9.722], [4.915, 2.171, 1.292], [9.801, 9.905, 5.553], [9.913, 7.415, 5.186], [4.868, 8.476, 0.207], [5.513, 4.08, 7.853], [1.038, 6.108, 1.494], [7.69, 0.828, 5.891], [8.52, 8.209, 7.746], [3.472, 0.884, 3.897], [9.139, 5.932, 0.281], [2.5, 4.541, 2.998], [5.239, 4.118, 2.64], [10.067, 3.339, 2.642], [3.118, 0.37, 0.698], [9.163, 10.213, 9.317], [1.242, 1.63, 8.769], [2.736, 2.062, 6.385], [6.731, 3.218, 10.09], [8.1, 5.466, 3.676], [3.354, 9.426, 2.501], [6.257, 0.499, 3.723], [2.105, 8.394, 0.347], [5.033, 8.584, 4.479], [6.707, 5.372, 5.857], [2.746, 3.727, 8.646], [2.109, 5.565, 6.868]], "Si": [[7.616, 6.24, 10.364], [8.752, 8.675, 9.3], [6.373, 9.354, 3.834], [6.63, 1.773, 5.081], [4.942, 0.059, 7.946], [2.953, 9.517, 7.159], [4.671, 7.815, 5.855], [9.577, 3.277, 7.04], [8.683, 2.516, 3.095], [7.89, 4.607, 5.072], [1.164, 3.233, 9.133], [10.186, 10.6, 2.557], [2.745, 0.459, 2.388], [6.976, 3.911, 8.657], [9.265, 0.816, 5.388], [2.69, 6.441, 5.682], [3.877, 1.24, 5.436], [2.563, 5.597, 1.784], [6.421, 9.024, 0.74], [9.115, 8.704, 4.565], [3.431, 8.383, 1.233]]}}, "structure_relaxed_by_dft": {"cubic_cell_side_angstrom": 10.615, "positions_angstrom": {"Al": [[0.62, 2.431, 1.542], [6.005, 5.855, 7.455], [4.14, 2.817, 7.645], [4.615, 5.85, 0.233], [0.175, 6.557, 0.003], [6.36, 3.728, 1.219], [3.67, 3.36, 2.14], [4.635, 0.986, 10.543], [6.321, 1.147, 1.98], [2.69, 5.527, 8.573], [1.189, 1.265, 7.021], [7.151, 8.896, 6.867], [4.751, 8.0, 8.93]], "La": [[5.9, 6.264, 3.259], [1.133, 10.068, 9.83], [1.373, 9.021, 4.619], [8.516, 1.569, 10.158], [10.433, 5.588, 3.541], [10.106, 6.256, 7.492]], "N": [[5.186, 2.244, 5.747], [6.381, 5.591, 0.76], [4.19, 10.441, 6.361], [9.303, 1.018, 3.668], [4.644, 1.484, 8.783], [10.178, 1.827, 6.362], [4.294, 6.258, 9.07], [10.528, 3.913, 8.235], [6.554, 8.623, 2.349], [1.401, 10.077, 7.033], [9.852, 8.985, 3.049], [3.774, 9.486, 8.643], [3.76, 6.775, 1.735], [6.289, 0.093, 0.477], [5.715, 7.696, 7.175], [7.412, 8.049, 10.24], [7.613, 2.431, 1.79], [7.422, 5.565, 8.714], [7.638, 3.005, 4.438], [7.492, 8.81, 5.0], [10.329, 0.836, 1.08], [9.356, 4.563, 5.914], [3.031, 8.021, 6.302]], "O": [[8.042, 2.96, 7.833], [0.845, 3.366, 0.101], [3.377, 4.55, 0.687], [1.769, 6.672, 4.403], [1.231, 0.045, 2.975], [4.295, 6.227, 5.311], [6.46, 10.131, 7.933], [1.217, 6.058, 9.311], [2.306, 2.133, 2.143], [10.184, 7.991, 9.719], [4.931, 2.179, 1.294], [9.803, 9.896, 5.549], [9.935, 7.403, 5.193], [4.856, 8.463, 0.212], [5.491, 4.076, 7.836], [1.029, 6.094, 1.485], [7.684, 0.825, 5.894], [8.524, 8.219, 7.743], [3.473, 0.878, 3.9], [9.135, 5.915, 0.246], [2.481, 4.527, 2.996], [5.232, 4.128, 2.639], [10.076, 3.34, 2.659], [3.142, 0.357, 0.714], [9.14, 10.225, 9.344], [1.202, 1.633, 8.768], [2.736, 2.06, 6.391], [6.722, 3.214, 10.078], [8.115, 5.467, 3.667], [3.335, 9.407, 2.521], [6.271, 0.491, 3.71], [2.088, 8.386, 0.37], [5.04, 8.578, 4.478], [6.699, 5.375, 5.839], [2.722, 3.724, 8.64], [2.102, 5.555, 6.855]], "Si": [[7.603, 6.232, 10.346], [8.739, 8.68, 9.304], [6.386, 9.342, 3.827], [6.632, 1.779, 5.084], [4.932, 0.058, 7.949], [2.941, 9.514, 7.156], [4.668, 7.822, 5.86], [9.565, 3.277, 7.034], [8.683, 2.513, 3.093], [7.894, 4.608, 5.067], [1.147, 3.238, 9.136], [10.184, 10.597, 2.558], [2.753, 0.457, 2.393], [6.955, 3.907, 8.641], [9.261, 0.811, 5.385], [2.691, 6.437, 5.677], [3.882, 1.239, 5.437], [2.555, 5.585, 1.782], [6.413, 9.018, 0.733], [9.126, 8.691, 4.565], [3.43, 8.37, 1.245]]}}, "run_times": ["melt and quench on the learned potential PET-MAD-S 1.6 (with VASP's single points, to correct its pressure), 6 runs (96 to 101 atoms): 5,783 to 7,883 s each on 4 vCPUs (AMD EPYC).", "r²SCAN+rVV10 relaxation in VASP, 6 runs (96 to 101 atoms): 397 to 1,462 s each on 16 vCPUs (AMD EPYC).", "r²SCAN response to a field in VASP, 4 runs (96 to 101 atoms): 1,432 to 2,397 s each on 16 vCPUs (AMD EPYC).", "r²SCAN+rVV10 force constants in VASP, 4 runs (96 to 101 atoms): 665 to 2,652 s each on 16 vCPUs (AMD EPYC, Intel Xeon).", "r²SCAN+rVV10 elastic constants in VASP, 6 runs (96 to 101 atoms): 806 to 1,992 s each on 16 vCPUs (AMD EPYC, Intel Xeon).", "HSE06 levels in VASP, 4 runs (96 to 101 atoms): 169 to 284 s each on 16 vCPUs (AMD EPYC).", "r²SCAN optical spectrum in VASP, 4 runs (96 to 101 atoms): 572 to 1,097 s each on 16 vCPUs (AMD EPYC)."]}